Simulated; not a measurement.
{"material": "amorphous Si₀.₇Mg₀.₃O₁.₇ on monolayer MoS₂", "family": "amorphous insulators on monolayer channels", "design": {"channel": "MoS2", "host": "Si", "guest": "Mg", "share": 0.3, "nitrogen": 0}, "what": "one periodic stack of amorphous Si₀.₇Mg₀.₃O₁.₇ and monolayer MoS₂, with two interfaces", "formula": "Mg15Mo12H8O89S24Si35", "method": "A stack is periodic, with one perfect trigonal prismatic sheet of 12 formula units between the two faces of a film of the insulator. The film was melted and quenched alone by the learned potential PET-MAD, with every mass set to 25 u, and four hydrogens on each face, which extra anions balance (two H₂O in an oxide). Restraints kept it within 21 Å, the anions apart, and each hydrogen on an anion near its face. That potential, with D3's dispersion, laid the sheet on the film and set the stack's height. Then r²SCAN+rVV10 relaxed its atoms for up to about eight steps at Γ, and r²SCAN at one other k-point lined up the sheet and the film's middle by the potentials at their atoms. The insulator's edges are medians over 6 cells of the glass alone, which PET-MAD quenched and r²SCAN relaxed. They are from PBE0 with 1/ε∞ of exact exchange, in one snapshot of PET-MAD's zero-point and 300 K vibrations. The sheet is cut from the 2H crystal, as r²SCAN+rVV10 relaxes that. Its edges are the free sheet's in HSE06, each moved as spin–orbit coupling moves r²SCAN's. The code is our DFT code, but for the crystal, the spin–orbit shifts and the glass's ε∞, which are VASP's.", "check_against_measurements": {"summary": "This method failed its check, against 20 barriers for holes by photoemission on MoS₂ and WS₂ of one or more layers. A change of insulator was 1.31 eV off (root mean square), where 0.5 was allowed and predicting no change gives 1.28. The values were 1.0 eV off, and the worst, one each of TiO₂ and ZnO, 2.5 eV. Three changes of channel on silica were 0.95 eV off, against 0.57. Six conduction edges by internal photoemission were from 0.4 eV too low to 1.4 eV too high. These figures are from before hydrogen was tethered to the anions in the melt. The channel's gap, which the barrier for electrons subtracts, is unchecked, as are the density, the permittivity and the bonds.", "properties": {}}, "caveats": ["The barriers rest on the dipoles of the film's faces, which the potential and the assumed amount of hydrogen set, and the standard errors leave that out. The potential feels no long-range field, and nothing keeps a film unpolarised. So a stack's barriers are for the film's middle, between faces whose own can differ by 2 eV. An insulator that is grown on a sheet may meet it quite differently, and its screening of the sheet's gap isn't included.", "A stack has a gap if r²SCAN gives it over 0.3 eV at its one k-point. The others are averaged in, and the mean is unsound if they are the majority.", "By our own rule, a cell is partly crystallised if its cations' strongest Bragg peak is over half a perfect crystal's. Glassy ones have 0.15 to 0.4 of it, and some lie between.", "The hybrid's gaps of these glasses can miss those of real films by about 2 eV either way. Silica's is 9.9 eV against a measured 8.9 (Afanas'ev and Stesmans, 2000).", "The quick quench leaves defects in some films, such as molecules of water, or silicon with under four anions."], "against_photoemission": "This very pair wasn't compared. In the check's SiO₂ on monolayer MoS₂, the insulator's conduction edge over the channel's valence edge is 1.41 eV above one group's measured value. In the check's SiO₂ on multilayer MoS₂, the insulator's conduction edge over the channel's valence edge is 0.97 eV above one group's measured value. This design may miss by another amount.", "this_stack": {"electron_barrier_ev": 3.482, "hole_barrier_ev": 2.873, "r2scan_gap_at_one_k_point_ev": 2.129}, "mean_of_all_stacks": {"electron_barrier_ev": 2.945, "hole_barrier_ev": 3.411, "percent_with_a_gap": 100.0}, "partly_crystallised": false, "strongest_bragg_peak_of_the_cations": 0.221, "closest_pair_across_without_hydrogen": {"atoms": "S–O", "angstrom": 2.94}, "hydrogens_on_no_anion": 0, "oxygens_with_two_or_more_hydrogens": 1, "silicons_with_under_four_anions": 0, "quench_ps": 13.8, "structure_from_learned_potential": {"lattice_angstrom": [[11.0, 0.0, 0.0], [-5.5, 9.526, 0.0], [0.0, 0.0, 28.954]], "sites_fractional": [["Mo", 0.1752, 0.6737, 0.0563], ["S", 0.8411, 0.3391, 0.0027], ["S", 0.8413, 0.3399, 0.1101], ["Mo", 0.3412, 0.0059, 0.0564], ["S", 0.0085, 0.673, 0.0025], ["S", 0.0081, 0.6739, 0.1097], ["Mo", 0.175, 0.1723, 0.0565], ["S", 0.8417, 0.8401, 0.002], ["S", 0.843, 0.841, 0.1085], ["Mo", 0.3415, 0.5064, 0.0565], ["S", 0.0094, 0.1743, 0.0026], ["S", 0.0087, 0.174, 0.1095], ["Mo", 0.5078, 0.84, 0.0564], ["S", 0.1744, 0.5066, 0.003], ["S", 0.1746, 0.5071, 0.11], ["Mo", 0.5082, 0.3387, 0.0568], ["S", 0.1758, 0.0071, 0.0024], ["S", 0.1744, 0.0057, 0.1099], ["Mo", 0.6744, 0.6735, 0.0559], ["S", 0.3417, 0.3381, 0.0035], ["S", 0.3416, 0.3397, 0.1104], ["Mo", 0.8416, 0.0074, 0.0557], ["S", 0.5081, 0.6745, 0.0028], ["S", 0.5081, 0.674, 0.1099], ["Mo", 0.6746, 0.1727, 0.0565], ["S", 0.3415, 0.8399, 0.0027], ["S", 0.3413, 0.8398, 0.1101], ["Mo", 0.8415, 0.5062, 0.0562], ["S", 0.5081, 0.1727, 0.0029], ["S", 0.508, 0.1723, 0.1103], ["Mo", 0.0093, 0.8404, 0.0557], ["S", 0.674, 0.5056, 0.0026], ["S", 0.6751, 0.5081, 0.1099], ["Mo", 0.0079, 0.3399, 0.0564], ["S", 0.6739, 0.0067, 0.0025], ["S", 0.675, 0.0065, 0.1099], ["Mg", 0.3882, 0.1329, 0.3335], ["Si", 0.4776, 0.4076, 0.8255], ["O", 0.2436, 0.082, 0.6566], ["O", 0.4231, 0.5217, 0.8303], ["O", 0.379, 0.0967, 0.5835], ["O", 0.8839, 0.0001, 0.2051], ["Si", 0.0264, 0.7841, 0.3723], ["O", 0.239, 0.1862, 0.3455], ["O", 0.438, 0.7904, 0.4849], ["O", 0.8667, 0.4465, 0.8476], ["Si", 0.93, 0.3048, 0.6735], ["O", 0.6638, 0.4317, 0.6395], ["O", 0.5055, 0.7954, 0.6414], ["O", 0.9855, 0.4115, 0.4023], ["Si", 0.356, 0.8015, 0.8346], ["O", 0.7488, 0.9857, 0.7146], ["Si", 0.5899, 0.4585, 0.3543], ["Si", 0.6267, 0.7572, 0.6283], ["Mg", 0.239, 0.8144, 0.742], ["O", 0.4788, 0.8104, 0.796], ["O", 0.3105, 0.4707, 0.7382], ["O", 0.6658, 0.7057, 0.7754], ["Si", 0.4898, 0.6806, 0.4714], ["Si", 0.4847, 0.9299, 0.6353], ["Si", 0.6828, 0.0902, 0.7178], ["O", 0.6286, 0.5282, 0.5198], ["O", 0.8931, 0.1052, 0.4418], ["Si", 0.1464, 0.2295, 0.3141], ["O", 0.5084, 0.4516, 0.248], ["Mg", 0.7114, 0.8197, 0.8324], ["O", 0.8953, 0.5217, 0.474], ["O", 0.6974, 0.6088, 0.3765], ["O", 0.9256, 0.8516, 0.3641], ["O", 0.0557, 0.2856, 0.3423], ["O", 0.7903, 0.2724, 0.4598], ["O", 0.6838, 0.7202, 0.2026], ["Si", 0.8369, 0.4874, 0.6221], ["O", 0.9135, 0.5877, 0.2558], ["O", 0.4595, 0.033, 0.5023], ["Si", 0.9594, 0.4166, 0.4583], ["O", 0.4392, 0.3104, 0.8709], ["O", 0.5689, 0.0452, 0.6759], ["O", 0.6854, 0.4436, 0.3083], ["Si", 0.149, 0.0412, 0.704], ["Mg", 0.0178, 0.6012, 0.8072], ["O", 0.866, 0.36, 0.6345], ["O", 0.8624, 0.7793, 0.5407], ["O", 0.085, 0.4957, 0.774], ["O", 0.9134, 0.2418, 0.2363], ["O", 0.1121, 0.9091, 0.5889], ["Si", 0.1828, 0.5164, 0.7315], ["O", 0.1884, 0.8825, 0.3537], ["O", 0.3141, 0.7214, 0.3569], ["O", 0.9496, 0.6311, 0.3471], ["Si", 0.7617, 0.7612, 0.3468], ["Mg", 0.3367, 0.2735, 0.4152], ["O", 0.6116, 0.7036, 0.5762], ["O", 0.2478, 0.3628, 0.2791], ["Si", 0.9344, 0.3159, 0.3573], ["O", 0.5993, 0.0723, 0.7657], ["Si", 0.4606, 0.9333, 0.4622], ["O", 0.4665, 0.9679, 0.8479], ["O", 0.0256, 0.107, 0.2816], ["O", 0.6467, 0.4841, 0.8167], ["O", 0.704, 0.5251, 0.7265], ["O", 0.9368, 0.6382, 0.6424], ["O", 0.4492, 0.3753, 0.6896], ["Si", 0.5741, 0.3511, 0.2593], ["O", 0.5105, 0.3091, 0.3781], ["Mg", 0.4742, 0.6729, 0.7513], ["Si", 0.047, 0.2001, 0.4679], ["Si", 0.8908, 0.0884, 0.2516], ["Si", 0.8657, 0.0057, 0.6749], ["Si", 0.7688, 0.1367, 0.4309], ["O", 0.036, 0.3406, 0.4872], ["O", 0.9814, 0.9714, 0.6939], ["Mg", 0.052, 0.9377, 0.5266], ["Mg", 0.6388, 0.7904, 0.2584], ["O", 0.4731, 0.199, 0.2747], ["O", 0.1271, 0.5839, 0.4614], ["Si", 0.5903, 0.9835, 0.8117], ["Si", 0.6127, 0.4983, 0.681], ["O", 0.7791, 0.8952, 0.6342], ["O", 0.1859, 0.947, 0.7346], ["O", 0.8967, 0.6751, 0.7912], ["Si", 0.0498, 0.6766, 0.4706], ["O", 0.7561, 0.7269, 0.2923], ["O", 0.1767, 0.2903, 0.4324], ["O", 0.657, 0.8246, 0.3549], ["O", 0.7334, 0.0024, 0.8288], ["Si", 0.8774, 0.5235, 0.3053], ["O", 0.4642, 0.4858, 0.3345], ["Si", 0.2519, 0.9833, 0.6172], ["Mg", 0.2356, 0.4846, 0.4524], ["O", 0.4281, 0.3234, 0.4741], ["O", 0.738, 0.9963, 0.276], ["Mg", 0.495, 0.3022, 0.6002], ["Si", 0.7, 0.6979, 0.5315], ["O", 0.2144, 0.7704, 0.8102], ["Mg", 0.4526, 0.6674, 0.3566], ["O", 0.548, 0.9986, 0.5848], ["Si", 0.4095, 0.4884, 0.2807], ["O", 0.0358, 0.7585, 0.4263], ["O", 0.6812, 0.3921, 0.2159], ["O", 0.0905, 0.7744, 0.5141], ["O", 0.3626, 0.4916, 0.917], ["O", 0.5998, 0.7238, 0.8842], ["O", 0.9325, 0.1654, 0.6557], ["Si", 0.3278, 0.8664, 0.3686], ["O", 0.848, 0.5092, 0.5672], ["Mg", 0.7844, 0.645, 0.2346], ["O", 0.3421, 0.9045, 0.4246], ["O", 0.4473, 0.6476, 0.2776], ["Si", 0.4476, 0.4224, 0.5164], ["O", 0.2967, 0.6816, 0.7221], ["O", 0.3383, 0.6854, 0.8723], ["O", 0.8914, 0.3864, 0.316], ["Si", 0.5068, 0.0956, 0.5534], ["Mg", 0.6449, 0.9982, 0.3359], ["Mg", 0.7298, 0.4172, 0.5152], ["O", 0.812, 0.2495, 0.715], ["O", 0.3966, 0.3684, 0.5669], ["O", 0.6533, 0.7526, 0.4855], ["O", 0.32, 0.8893, 0.638], ["Mg", 0.9791, 0.7133, 0.5769], ["O", 0.3933, 0.5378, 0.5029], ["O", 0.6053, 0.6372, 0.6661], ["Si", 0.738, 0.6063, 0.7765], ["O", 0.087, 0.4226, 0.6881], ["O", 0.1914, 0.1973, 0.7237], ["O", 0.4068, 0.3208, 0.7788], ["O", 0.4622, 0.9996, 0.344], ["Si", 0.4391, 0.6138, 0.8776], ["O", 0.4295, 0.6126, 0.4215], ["O", 0.6124, 0.0067, 0.4353], ["O", 0.6129, 0.2592, 0.5539], ["Si", 0.3367, 0.3368, 0.7322], ["O", 0.0714, 0.1042, 0.5021], ["O", 0.7862, 0.1698, 0.3729], ["H", 0.003, 0.3237, 0.242], ["H", 0.7351, 0.7951, 0.181], ["H", 0.9458, 0.0559, 0.1805], ["H", 0.7545, 0.3679, 0.2162], ["H", 0.3926, 0.3328, 0.895], ["H", 0.8517, 0.3531, 0.8438], ["H", 0.2937, 0.4962, 0.9363], ["H", 0.7766, 0.4423, 0.8419]]}, "structure_after_r2scan": {"lattice_angstrom": [[11.0, 0.0, 0.0], [-5.5, 9.526, 0.0], [0.0, 0.0, 28.954]], "sites_fractional": [["Mo", 0.1862, 0.6771, 0.0558], ["S", 0.8523, 0.3431, 0.0019], ["S", 0.8524, 0.3439, 0.1099], ["Mo", 0.353, 0.0101, 0.0559], ["S", 0.0196, 0.6764, 0.0015], ["S", 0.0192, 0.6771, 0.1095], ["Mo", 0.1864, 0.1761, 0.0562], ["S", 0.8526, 0.8434, 0.0012], ["S", 0.8534, 0.8433, 0.1084], ["Mo", 0.353, 0.5097, 0.0559], ["S", 0.0203, 0.1774, 0.0019], ["S", 0.0193, 0.1768, 0.1093], ["Mo", 0.5193, 0.8432, 0.0558], ["S", 0.1857, 0.5099, 0.0022], ["S", 0.1861, 0.5104, 0.1098], ["Mo", 0.52, 0.3432, 0.0563], ["S", 0.1871, 0.0108, 0.0017], ["S", 0.1856, 0.0089, 0.1098], ["Mo", 0.6855, 0.6766, 0.0553], ["S", 0.3531, 0.3415, 0.0028], ["S", 0.3531, 0.3432, 0.1103], ["Mo", 0.8524, 0.0101, 0.0553], ["S", 0.5189, 0.6769, 0.0019], ["S", 0.5192, 0.6764, 0.1096], ["Mo", 0.686, 0.1765, 0.0559], ["S", 0.3528, 0.8437, 0.0018], ["S", 0.3528, 0.8432, 0.1098], ["Mo", 0.8526, 0.5103, 0.0556], ["S", 0.5196, 0.1769, 0.0021], ["S", 0.5197, 0.1763, 0.1101], ["Mo", 0.02, 0.8435, 0.0552], ["S", 0.6852, 0.5092, 0.0016], ["S", 0.6869, 0.5119, 0.1096], ["Mo", 0.019, 0.3436, 0.0559], ["S", 0.6855, 0.01, 0.0016], ["S", 0.6861, 0.0096, 0.1097], ["Mg", 0.3846, 0.132, 0.3331], ["Si", 0.4805, 0.4077, 0.8241], ["O", 0.2399, 0.0812, 0.6567], ["O", 0.4245, 0.5195, 0.8299], ["O", 0.373, 0.0927, 0.5833], ["O", 0.8791, 0.0075, 0.2035], ["Si", 0.0202, 0.782, 0.3731], ["O", 0.2339, 0.1839, 0.3453], ["O", 0.4311, 0.7873, 0.4848], ["O", 0.8716, 0.4551, 0.851], ["Si", 0.9288, 0.3048, 0.674], ["O", 0.6605, 0.4315, 0.6381], ["O", 0.5051, 0.7972, 0.6428], ["O", 0.9811, 0.4092, 0.4024], ["Si", 0.3572, 0.7986, 0.8342], ["O", 0.7442, 0.9836, 0.7147], ["Si", 0.585, 0.4565, 0.3547], ["Si", 0.6252, 0.7581, 0.6288], ["Mg", 0.2347, 0.8132, 0.7428], ["O", 0.4793, 0.8083, 0.7949], ["O", 0.3129, 0.4735, 0.7369], ["O", 0.6675, 0.7047, 0.7736], ["Si", 0.4848, 0.6785, 0.4717], ["Si", 0.4826, 0.9307, 0.6357], ["Si", 0.681, 0.0907, 0.7179], ["O", 0.6229, 0.526, 0.5208], ["O", 0.8882, 0.1024, 0.4418], ["Si", 0.1407, 0.2262, 0.3138], ["O", 0.5035, 0.4521, 0.2482], ["Mg", 0.7149, 0.8198, 0.8307], ["O", 0.8897, 0.5191, 0.4739], ["O", 0.6915, 0.6061, 0.3776], ["O", 0.9193, 0.8495, 0.365], ["O", 0.0471, 0.2801, 0.3416], ["O", 0.7853, 0.2697, 0.4597], ["O", 0.6892, 0.7255, 0.2031], ["Si", 0.8335, 0.4848, 0.6221], ["O", 0.9114, 0.5861, 0.2566], ["O", 0.4561, 0.0314, 0.5025], ["Si", 0.9545, 0.4142, 0.4584], ["O", 0.4417, 0.3072, 0.8688], ["O", 0.5685, 0.0483, 0.6756], ["O", 0.6805, 0.4433, 0.3083], ["Si", 0.1473, 0.0422, 0.7046], ["Mg", 0.0189, 0.5995, 0.8076], ["O", 0.8621, 0.3578, 0.6352], ["O", 0.8578, 0.7759, 0.5406], ["O", 0.0883, 0.4966, 0.7742], ["O", 0.9084, 0.2433, 0.2382], ["O", 0.1069, 0.906, 0.5898], ["Si", 0.1842, 0.518, 0.7309], ["O", 0.1817, 0.8799, 0.3543], ["O", 0.3064, 0.7182, 0.3582], ["O", 0.9432, 0.6286, 0.348], ["Si", 0.7554, 0.7582, 0.3478], ["Mg", 0.3311, 0.2714, 0.4148], ["O", 0.608, 0.7033, 0.5768], ["O", 0.2426, 0.3614, 0.2797], ["Si", 0.9284, 0.3127, 0.3575], ["O", 0.5959, 0.0708, 0.7655], ["Si", 0.4559, 0.9312, 0.4623], ["O", 0.468, 0.9643, 0.8479], ["O", 0.0222, 0.1044, 0.2805], ["O", 0.6498, 0.4851, 0.8159], ["O", 0.7012, 0.5205, 0.7256], ["O", 0.9316, 0.6356, 0.6428], ["O", 0.4469, 0.3744, 0.6877], ["Si", 0.5701, 0.3524, 0.2594], ["O", 0.5061, 0.3062, 0.3781], ["Mg", 0.479, 0.6786, 0.7471], ["Si", 0.0423, 0.1976, 0.4677], ["Si", 0.8866, 0.089, 0.2517], ["Si", 0.8635, 0.0051, 0.6756], ["Si", 0.7637, 0.1338, 0.431], ["O", 0.0309, 0.3376, 0.4872], ["O", 0.9792, 0.9715, 0.6952], ["Mg", 0.0479, 0.9355, 0.5272], ["Mg", 0.6342, 0.7874, 0.259], ["O", 0.4691, 0.1996, 0.2743], ["O", 0.1215, 0.5811, 0.4616], ["Si", 0.59, 0.9814, 0.8109], ["Si", 0.611, 0.4975, 0.6802], ["O", 0.7784, 0.8949, 0.6346], ["O", 0.1859, 0.9496, 0.7354], ["O", 0.8992, 0.6726, 0.7887], ["Si", 0.0442, 0.6737, 0.4711], ["O", 0.7497, 0.7226, 0.2935], ["O", 0.1709, 0.2884, 0.4318], ["O", 0.6508, 0.822, 0.3554], ["O", 0.7344, 0.0018, 0.8273], ["Si", 0.8727, 0.5219, 0.3061], ["O", 0.4594, 0.4832, 0.3349], ["Si", 0.2475, 0.9809, 0.6178], ["Mg", 0.2302, 0.482, 0.453], ["O", 0.4233, 0.3236, 0.4736], ["O", 0.7351, 0.9938, 0.2764], ["Mg", 0.487, 0.299, 0.6009], ["Si", 0.6952, 0.6963, 0.5319], ["O", 0.2149, 0.7694, 0.8108], ["Mg", 0.4463, 0.6658, 0.3571], ["O", 0.5443, 0.9971, 0.5849], ["Si", 0.4041, 0.487, 0.2814], ["O", 0.0298, 0.7567, 0.4271], ["O", 0.6787, 0.3966, 0.2162], ["O", 0.0872, 0.772, 0.5146], ["O", 0.37, 0.4941, 0.9173], ["O", 0.6043, 0.7233, 0.8827], ["O", 0.9308, 0.1647, 0.6565], ["Si", 0.3215, 0.8645, 0.369], ["O", 0.8466, 0.5062, 0.5672], ["Mg", 0.7838, 0.6454, 0.2357], ["O", 0.338, 0.9056, 0.4247], ["O", 0.4419, 0.6464, 0.2785], ["Si", 0.4423, 0.4204, 0.5166], ["O", 0.296, 0.6836, 0.7213], ["O", 0.3406, 0.6824, 0.8716], ["O", 0.8844, 0.3839, 0.3168], ["Si", 0.5024, 0.0939, 0.5536], ["Mg", 0.6395, 0.9959, 0.3357], ["Mg", 0.7252, 0.4158, 0.5158], ["O", 0.8117, 0.2492, 0.7158], ["O", 0.389, 0.3637, 0.5666], ["O", 0.6483, 0.751, 0.4861], ["O", 0.3177, 0.8892, 0.6387], ["Mg", 0.9759, 0.7102, 0.5773], ["O", 0.389, 0.5368, 0.5036], ["O", 0.6036, 0.638, 0.6668], ["Si", 0.7397, 0.6052, 0.775], ["O", 0.0859, 0.4236, 0.688], ["O", 0.1905, 0.1991, 0.7236], ["O", 0.4104, 0.3234, 0.7769], ["O", 0.4558, 0.9961, 0.3436], ["Si", 0.4435, 0.6133, 0.8768], ["O", 0.4251, 0.6099, 0.4219], ["O", 0.6079, 0.0027, 0.4356], ["O", 0.607, 0.2577, 0.5544], ["Si", 0.3369, 0.3384, 0.731], ["O", 0.0682, 0.102, 0.5016], ["O", 0.7803, 0.1668, 0.3732], ["H", 0.9935, 0.3266, 0.247], ["H", 0.7456, 0.8057, 0.1838], ["H", 0.9428, 0.0673, 0.1798], ["H", 0.7535, 0.3746, 0.2164], ["H", 0.3956, 0.3285, 0.8933], ["H", 0.8558, 0.3608, 0.8509], ["H", 0.2894, 0.4892, 0.9323], ["H", 0.7813, 0.4494, 0.8443]]}, "definitions": "The barrier for holes is the channel's valence edge less the insulator's, and that for electrons is the insulator's conduction edge less the channel's. By our own rule, the glass's valence edge passes over one filled level for every 20 anions, which in oxides usually puts it 0.2 to 0.7 eV under the highest, and with nitrogen can put it further. Its conduction edge passes over up to as many empty levels that are spread over fewer than ten atoms.", "run_times": ["r²SCAN and HSE06 on the channel in our DFT code, 2 runs (3 to 12 atoms): 8 to 30 s each on 16 vCPUs (AMD EPYC, Intel Xeon).", "melt, quench and vibrations of the glass with PET-MAD, 6 runs (119 atoms): 2,478 to 2,575 s each on 4 vCPUs (AMD EPYC).", "r²SCAN relaxation of the glass in our DFT code, 6 runs (119 atoms): 84 to 289 s each on 16 vCPUs (AMD EPYC).", "levels of the glass in our DFT code, once with HSE06 and twice with dielectric-dependent PBE0, 6 runs (119 atoms): 257 to 471 s each on 16 vCPUs (AMD EPYC, Intel Xeon).", "melt and quench of the film with PET-MAD, 16 runs (147 atoms): 1,114 to 2,959 s each on 4 vCPUs (AMD EPYC, Intel Xeon).", "relaxation of the sheet on the film with PET-MAD and D3, 16 runs (183 atoms): 528 to 905 s each on 4 vCPUs (AMD EPYC).", "r²SCAN+rVV10 relaxation of the stack in our DFT code, 16 runs (183 atoms): 61 to 139 s each on 16 vCPUs (AMD EPYC)."]}